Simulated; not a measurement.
{"formula": "AgZn3GaS5", "space_group": "P1", "property": "band gap", "method": {"name": "HSE06, without phonons or spin–orbit coupling, but for the values that name the coupling", "program": "dft", "known_error": "In our tests on 80 compounds of Cu or Ag, HSE06 missed the measured gap by 0.35 eV on average, and was usually too narrow."}, "structure": {"cell": {"a": 6.339, "b": 6.667, "c": 10.193, "alpha": 70.97, "beta": 90, "gamma": 89.96}, "sites": [["Ag", "1a", 0, 0, 0], ["Ag", "1a", 0.4981, 0.1329, 0.4015], ["Zn", "1a", 0.0056, 0.7866, 0.407], ["Zn", "1a", 0.0064, 0.4077, 0.1982], ["Zn", "1a", 0.497, 0.3434, 0.9973], ["Zn", "1a", 0.5087, 0.9243, 0.8072], ["Zn", "1a", 0.512, 0.5241, 0.6027], ["Zn", "1a", 1.0029, 0.596, 0.8029], ["Ga", "1a", 0.0052, 0.1915, 0.6002], ["Ga", "1a", 0.5057, 0.7268, 0.2027], ["S", "1a", 0.1007, 0.1283, 0.4016], ["S", "1a", 0.1356, 0.5154, 0.6051], ["S", "1a", 0.1349, 0.3567, 1.0011], ["S", "1a", 0.1393, 0.9303, 0.784], ["S", "1a", 0.1457, 0.7206, 0.2161], ["S", "1a", 0.6025, 0.9985, 0.0085], ["S", "1a", 0.6338, 0.6, 0.7976], ["S", "1a", 0.6369, 0.7737, 0.4], ["S", "1a", 0.6377, 0.4181, 0.1877], ["S", "1a", 0.6456, 0.1926, 0.6179]], "relaxed_in": "r²SCAN", "starting_structure": "a calculated one from the Materials Project"}, "values": {"band_gap_eV": 2.86, "gap_type": "direct", "valence_top_at": "Γ", "conduction_bottom_at": "Γ", "least_direct_gap_eV": 2.86, "band_gap_with_spin_orbit_eV": 2.86}, "ground_state": {"method": "r²SCAN", "program": "dft", "energy_above_hull_meV_per_atom": 13, "band_gap_eV": 2.17, "magnetic_order": "none"}, "notes_on_the_results": {"notes": ["Spin–orbit coupling doesn't change the gap in r²SCAN on this structure, and so is taken not to change HSE06's."]}, "run_times": {"this_property": ["HSE06 single point (20 atoms, 24 k-points): 31 s on 16 vCPUs (AMD EPYC).", "r²SCAN+SOC single point with band energies (20 atoms, 24 k-points, with a search for the band edges over many further k-points): 2.1 min on 16 vCPUs (AMD EPYC).", "Together these used 42 vCPU-minutes.", "Of these, the runs added for a study of the band edges with spin–orbit coupling (methods run: r²SCAN+SOC) used 34 vCPU-minutes.", "A calculation may also rest on runs that weren't added for it."]}}